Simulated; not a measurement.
{"formula": "Y3ScO6", "space_group": "Ia-3", "property": "point defect", "of": {"defect": "interstitial Sc"}, "method": {"name": "HSE06 supercell at one k-point, with the atoms held where r²SCAN left them after a search in PBEsol, and corrected for its size", "program": "VASP 6.6.1, with our DFT code for the band gap and the permittivities, and pydefect 0.10.1 for the correction", "known_error": "This sort of defect wasn't checked systematically, but donors' levels deeper than 0.1 eV were 0.3 eV from measured ones on average, and anion vacancies' 0.5 eV."}, "notes": ["Each charge's spin was chosen at a k-point that splits degenerate levels, and in PBEsol unless another came close there, so a higher one may be the true one. Only its likeliest places were calculated, so a lower one may have been missed. Only the nearest neighbours are listed, so longer bonds may be left out.", "The remaining notes are on the crystal's structure and ground state.", "The gap in r²SCAN is typically 20 to 30% too narrow, by our tests."], "caution": "Some of these results are doubtful; see the notes after them.", "values": {"host_band_gap_eV": 5.37, "stable_charges": [3, 2, 1, 0, -1, -2], "transition_levels": [{"charges": "+3/+2", "above_valence_band_eV": 3.83, "below_conduction_band_eV": 1.54}, {"charges": "+2/+1", "above_valence_band_eV": 4.57, "below_conduction_band_eV": 0.8}, {"charges": "+1/0", "above_valence_band_eV": 4.65, "below_conduction_band_eV": 0.72}, {"charges": "0/-1", "above_valence_band_eV": 4.88, "below_conduction_band_eV": 0.48}, {"charges": "-1/-2", "above_valence_band_eV": 5.21, "below_conduction_band_eV": 0.16}]}, "structure": {"cell": {"a": 10.421}, "sites": [["Y", "24d", 0.2856, 0, 0.25], ["Sc", "8a", 0, 0, 0], ["O", "48e", 0.0921, 0.1357, 0.6277]], "relaxed_in": "r²SCAN", "starting_structure": "an ordered model of a disordered alloy, made by putting other elements into a structure from the Materials Project or the Crystallography Open Database and relaxing it with the learned potential PET-OMat"}, "ground_state": {"method": "r²SCAN", "program": "our DFT code", "energy_above_hull_meV_per_atom": 29, "magnetic_order": "none"}, "notes_on_the_results": {"notes": ["Charges from +3 to −3 were calculated, in a supercell of 80 atoms whose images lie 10.4 Å apart. There, at one mean-value k-point, away from Γ, VASP relaxed 20 defect structures with PBEsol, and then, with r²SCAN, the best at each charge that the defect held. A relaxation stops, often at its first step in the second functional, once it is predicted to gain under 4 meV more in the first or 8 meV in the second, and that gain is counted. One that runs out of steps may have up to 50 meV left. The size correction (after Kumagai and Oba) uses a static permittivity of 14.5.", "VASP then ran HSE06 on seven of the defect's structures and on the perfect cell, with the atoms held. Those are the states that were stable in r²SCAN or might become so, with any other spin that lay lowest in PBEsol but that neither of the two could hold, and the hybrid hasn't tested any other charge. The valence-band top is the perfect cell's highest level, moved by r²SCAN's step from its k-point to the true top, and the gap of 5.4 eV is HSE06's by our DFT code.", "As the Fermi level rises through the gap, the defect's charge goes from +3 to +2, then +1, then 0, then −1, then −2. (+3/+2) lies 3.83 eV above the valence-band top and 1.54 eV below the conduction-band bottom. (+2/+1) lies 4.57 eV above the valence-band top and 0.80 eV below the conduction-band bottom. (+1/0) lies 4.65 eV above the valence-band top and 0.72 eV below the conduction-band bottom. (0/−1) lies 4.88 eV above the valence-band top and 0.48 eV below the conduction-band bottom. (−1/−2) lies 5.21 eV above the valence-band top and 0.16 eV below the conduction-band bottom.", "Counting from the valence-band top, the study from r²SCAN's energies, in the same gap, has (+3/+2) at 3.72 eV; (+2/+1) at 4.44 eV; (+1/0) at 4.61 eV; (0/−1) at 4.82 eV; (−1/−2) at 5.12 eV; (−2/−3) at 5.32 eV.", "At a charge of +3, it has 6 O at 2.09 to 2.20 Å. At a charge of +2, with one unpaired electron and 87% of the atoms' spin on two Sc, it has 6 O at 2.10 to 2.30 Å. At a charge of +1, it has 6 O at 2.09 to 2.41 Å, and one Sc atom has moved 0.7 Å away from it. At a charge of 0, with one unpaired electron and 44% of the atoms' spin on one Sc and two Y, it has 6 O at 2.03 to 2.34 Å. At a charge of −1, with four unpaired electrons and 35% of the atoms' spin on one Sc and three Y, it has 6 O at 2.06 to 2.24 Å.", "Where Sc has a partly filled d or f shell, its levels are less sure, since its structures and spins come from semilocal functionals, and a hybrid too can misplace such a shell. That near the conduction-band bottom, and at so high a charge, (−1/−2) may not lie in the gap at all, given the error of the correction for the cell's size.", "In r²SCAN another spin lay about as low at a charge of 0. The hybrid may not have been run with that spin, so such a charge may be more stable than it seems here.", "The charges +1 and 0 are stable by 0.11 eV at most, which is within this method's error, so they may not all be stable. HSE06 often makes so wide a gap too narrow, by a few tenths of an eV or, in the widest, by over 2 eV, so levels may lie further from one edge or both than is given, and one just inside the true gap may be missed.", "The remaining notes are on the crystal's structure and ground state.", "The crystal lies 29 meV per atom above another structure of this formula, one built by analogy with a form of Ho₃ScO₆, in space group R-3."]}, "run_times": {"this_property": ["Our DFT code, r²SCAN single point (40 atoms, 3×3×3 k-mesh): 14 s on 4 vCPUs (Intel Xeon).", "Our DFT code, HSE06 single point with band energies (40 atoms, 2×2×2 k-mesh, bands at 1 k-point): 62 s on 16 vCPUs (AMD EPYC).", "Our DFT code, r²SCAN single point with band energies (40 atoms, 32 k-points, bands at 4 k-points): 19 s on 4 vCPUs (Intel Xeon).", "Our DFT code, r²SCAN DFPT Γ-point phonons, permittivity and Born charges with their ground state (40 atoms, 3×3×3 k-mesh, further k-points of its own for the field's response): 97 s on 16 vCPUs (AMD EPYC).", "pydefect, finite-size charge corrections, 29 runs: 2 to 4 s each on 4 vCPUs, summing to 78 s.", "Its runs, timed or not, include those on the perfect crystal, and the semilocal search for the defect's structures."]}}